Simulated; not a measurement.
{"formula": "MgTiRuIr", "space_group": "F-43m", "property": "plasma frequency and Fermi velocity", "method": {"name": "r²SCAN", "program": "The DFT code and BoltzTraP2 26.3.1", "known_error": "In our tests on 28 metals, its plasma frequencies missed the measured ones by 13% in the median and were mostly too high, most of all in the magnets Fe and FeSn, at 1.7 and 2.6 times the measured."}, "notes": ["BoltzTraP2 interpolated the bands from 120 irreducible k-points. The sums over the Fermi surface are at 300 K, without spin–orbit coupling. The plasma frequency is Drude's, unscreened. All electrons are taken to have one mean free path λ, which isn't calculated. Correlations that make electrons heavier are left out."], "values": {"plasma_frequency_eV": 5.46, "rms_fermi_velocity_1e5_m_per_s": 5.01, "resistivity_times_mean_free_path_1e-16_ohm_m2": 8.92}, "structure": {"cell": {"a": 6.148}, "sites": [["Mg", "4a", 0, 0, 0], ["Ti", "4b", 0.5, 0.5, 0.5], ["Ru", "4c", 0.25, 0.25, 0.25], ["Ir", "4d", 0.75, 0.75, 0.75]], "relaxed_in": "r²SCAN", "starting_structure": "a calculated one from the Alexandria database"}, "ground_state": {"method": "r²SCAN", "program": "dft", "energy_above_hull_meV_per_atom": 45, "magnetic_order": "none"}, "notes_on_the_results": {"notes": ["On their own k-mesh, these sums have 0.66 states per eV and atom at the Fermi level."]}, "run_times": {"this_property": ["r²SCAN single point with band energies, 3 runs (4 atoms, 9×9×9 k-mesh): from 5 s (bands at 56 k-points) to 15 s (bands at 320 k-points) on 4 vCPUs (AMD EPYC), summing to 26 s.", "BoltzTraP2, band interpolation and Boltzmann transport, 2 runs (4 atoms, 3 bands): 8 s (56 irreducible k-points) and 10 s (120 irreducible k-points) on 4 vCPUs (AMD EPYC).", "Together these used 2.9 vCPU-minutes."]}}